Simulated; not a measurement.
{"formula": "WMo2Se2S4", "space_group": "P3m1", "property": "point defect", "of": {"defect": "Se vacancy", "site": ["Se", "1a", 0, 0, 0.5864]}, "method": {"name": "r²SCAN+rVV10 supercell at one k-point, searched from several starting structures in PBEsol, corrected for its size, and set against HSE06's band edges", "program": "VASP 6.6.1, with our DFT code for the band edges and the permittivity, and pydefect 0.10.1 for the correction", "known_error": "Seven anion vacancies' levels were 0.6 eV from measured ones on average; formation energies were 0.5 eV off for Schottky and Frenkel pairs, nearly all in halides, and a like calculation of neutral oxygen vacancies was 0.8 eV off."}, "notes": ["Charges from +2 to −2 were calculated, in a supercell of 81 atoms whose images lie 9.6 Å apart. There, at one mean-value k-point, away from Γ, VASP relaxed ten defect structures with PBEsol, and then, with r²SCAN+rVV10, the best at each charge that the defect held. A relaxation stops, often at its first step in the second functional, once it is predicted to gain under 4 meV more in the first or 8 meV in the second, and that gain is counted. One that runs out of steps may have up to 50 meV left. The size correction (after Kumagai and Oba) uses a static permittivity taken as 5.2 to 14.5 by axis. In our DFT code's perturbation theory with r²SCAN a polar vibration is too near zero in frequency to fix the permittivity, and that vibration is taken as real and very soft. Of two sites it is on the one that is lowest at a charge of +2, by 0.01 eV in PBEsol. Its other charges were started only there, and on another site its levels may differ."], "caution": "Some of these results are doubtful; see the notes after them.", "structure": {"cell": {"a": 3.212, "c": 19.619}, "sites": [["W", "1a", 0, 0, 0], ["Mo", "1a", 0, 0, 0.3461], ["Mo", "1b", "1/3", "2/3", 0.6725], ["Se", "1a", 0, 0, 0.5864], ["Se", "1a", 0, 0, 0.7587], ["S", "1b", "1/3", "2/3", 0.0789], ["S", "1b", "1/3", "2/3", 0.2674], ["S", "1b", "1/3", "2/3", 0.4248], ["S", "1b", "1/3", "2/3", 0.921]], "relaxed_in": "r²SCAN+rVV10", "starting_structure": "a calculated one from the Alexandria database"}, "values": {"host_band_gap_eV": 1.15, "stable_charges": [0], "transition_levels": [], "formation_energy_with_fermi_level_at_valence_band_top_eV": {"0": 1.55, "-1": 2.83, "-2": 4.2}, "formation_energy_with_fermi_level_in_mid_gap_eV": 1.55, "growth_for_these_energies": {"favours_the_defect": "most", "chemical_potentials_from_elements_at_0_K_eV": {"Se": -1.02}, "in_equilibrium_with": ["the phases into which the crystal would decompose, in its place", "elemental W", "solid MoS₂ from the Materials Project", "solid WS₂ from the Materials Project", "solid Mo₃Se₄S₂ from our own calculations"]}, "opposite_growth": {"chemical_potentials_from_elements_at_0_K_eV": {"Se": 0.0}, "in_equilibrium_with": ["the phases into which the crystal would decompose, in its place", "elemental Se"], "adds_to_formation_energy_eV": 1.02}}, "ground_state": {"method": "r²SCAN+rVV10", "program": "our DFT code", "energy_above_hull_meV_per_atom": 20, "magnetic_order": "none"}, "notes_on_the_results": {"notes": ["Aligned by the mean electrostatic potential, HSE06's valence-band top lies 0.24 eV below r²SCAN+rVV10's, and its conduction-band bottom 0.07 eV above r²SCAN+rVV10's, whose gap is 0.84 eV with the supercell's settings. These values leave out spin–orbit coupling, which narrows the ground state's gap by 0.02 eV. Unless it is said below, a deep level stays put while those edges move, so its depth changes by that edge's shift.", "The defect is neutral at every Fermi level, with no level in the gap. No negative state was found to be stable in the gap (though the crossing (0/−1) lies only 0.13 eV inside the conduction band).", "At a charge of 0, its 3 nearest Mo (at first 2.51 Å away) move about 0.05 Å inwards.", "These energies put the crystal 20 meV per atom above its competing phases of other formulas, which is within the functional's error, so it is taken as level with them, which narrows the chemical potentials' range or fixes them.", "At a charge of −2, where it isn't stable, the last carriers may be the band's own, which only so small a cell holds near the defect.", "The remaining notes are on the crystal's structure and ground state.", "At its size, the gap in r²SCAN+rVV10 is typically 20 to 40% too narrow, by our tests, and can be under half the real one."]}, "run_times": {"this_property": ["Our DFT code, r²SCAN single point, 2 runs (9 atoms): 10 s (98 k-points) and 17 s (288 k-points) on 4 vCPUs (AMD EPYC).", "Our DFT code, r²SCAN single point with band energies (9 atoms, 200 k-points, bands at 122 k-points): 13 s on 16 vCPUs (AMD EPYC).", "Our DFT code, r²SCAN single point with band energies, 2 runs (9 atoms, 200 k-points): 15 s (bands at 9 k-points) and 26 s (bands at 50 k-points) on 4 vCPUs (AMD EPYC).", "Our DFT code, HSE06 single point with band energies (9 atoms, 144 k-points, bands at 4 k-points): 2.1 min on 16 vCPUs (AMD EPYC).", "Our DFT code, HSE06 single point (9 atoms, 144 k-points): 59 s on 16 vCPUs (Intel Xeon).", "Our DFT code, r²SCAN single point with band energies (9 atoms, 144 k-points, bands at 4 k-points): 9 s on 4 vCPUs (AMD EPYC).", "Our DFT code, r²SCAN DFPT Γ-point phonons, permittivity and Born charges with their ground state (9 atoms, 200 k-points, further k-points of its own for the field's response): 36 s on 16 vCPUs (AMD EPYC).", "pydefect, finite-size charge corrections, 10 runs: 2 to 3 s each on 4 vCPUs, summing to 23 s.", "Its runs, timed or not, include those on the perfect crystal, and any on an element, but not those behind its hull of competing phases."]}}